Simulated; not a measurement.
{"formula": "Sc6CuZn3", "space_group": "P2_1/m", "property": "Bader charges", "method": {"name": "r²SCAN, with Bader's analysis of the density", "program": "our DFT code", "known_error": "In our tests on over 100 crystals, our DFT code's and VASP's mean charges of an element differed by 0.01 e in the median, and by about 0.3 e at most, in perchlorates, where our DFT code's match a calculation with all the electrons."}, "notes": ["Sites are numbered by element in the order of the structure's list, and are given only where an element's atoms differ by 0.05 e or more.", "A Bader charge is not an oxidation state: in a salt it's usually smaller, and in an alloy it also counts how the atoms share the space.", "Our own script averages the atoms' charges, and gives any maximum of the density on a bond between two like atoms of a non-metal or metalloid to those atoms.", "Electrons between the atoms, as in an electride, count as an atom's unless the density has a maximum there."], "structure": {"cell": {"a": 8.334, "b": 4.7, "c": 10.506, "beta": 109.69}, "sites": [["Sc", "2e", 0.0205, 0.25, 0.4051], ["Sc", "2e", 0.2516, 0.25, 0.006], ["Sc", "2e", 0.3764, 0.25, 0.3434], ["Sc", "2e", 0.3777, 0.25, 0.6315], ["Sc", "2e", 0.6413, 0.25, 0.1631], ["Sc", "2e", 0.8401, 0.25, 0.8262], ["Cu", "2e", 0.5592, 0.25, 0.8843], ["Zn", "2e", 0.1077, 0.25, 0.7246], ["Zn", "2e", 0.7335, 0.25, 0.5295], ["Zn", "2e", 0.9694, 0.25, 0.1251]], "relaxed_in": "r²SCAN", "starting_structure": "a calculated one from the Alexandria database"}, "values": {"mean_charges_e": {"Sc": 1.31, "Cu": -2.46, "Zn": -1.81}, "charges_of_unlike_sites_e": {"Sc1": 1.37, "Sc2": 1.39, "Sc3": 1.17, "Sc4": 1.23, "Sc5": 1.39, "Sc6": 1.34, "Zn1": -1.55, "Zn2": -2.21, "Zn3": -1.65}, "mean_basin_volumes_Å3": {"Sc": 13.4, "Cu": 29.8, "Zn": 27.8}}, "ground_state": {"method": "r²SCAN", "program": "our DFT code", "energy_above_hull_meV_per_atom": 55, "magnetic_order": "none"}, "run_times": {"this_property": ["Our DFT code, r²SCAN single point with Bader charges (20 atoms, 240 k-points): 40 s on 16 vCPUs (Intel Xeon)."]}}